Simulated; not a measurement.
{"formula": "CsMgVCl6", "space_group": "C2", "property": "refractive index and optical absorption", "method": {"name": "r²SCAN+U+rVV10 by independent particles, moved to HSE06's gap, without excitons, local fields, phonons or spin–orbit coupling", "program": "dft", "known_error": "We have no test on magnets, and in our tests on 54 other crystals with direct gaps over 1.2 eV, it missed the refractive index measured below the gap by 3% on average."}, "notes": ["In a magnet one shift for all transitions is crude, and those within an ion's own shell, which colour many such crystals, are missing.", "The onsets share the error of HSE06's gap. In our tests on 44 magnetic insulators of 3d metals, HSE06 missed the measured gap, mostly an edge of absorption, by 0.7 eV on average, and was usually too wide.", "Coordinates of k are in the reciprocal axes of the conventional cell.", "The remaining notes are on the crystal's structure and ground state.", "The crystal's structure is within 0.1 Å of space group P312.", "In our tests on five chlorides and bromides, the gap in r²SCAN with a U was up to 1.5 eV too narrow.", "r²SCAN+U+rVV10 can choose the wrong magnetic order, or give one to a crystal that really has none.", "With a U, an order of the d orbitals can distort a crystal far more than it really does."], "caution": "Some of these results are doubtful; see the notes after them.", "values": {"refractive_index_at_long_wavelengths": 1.67, "electronic_permittivity": 2.79, "refractive_index_at_589_nm": 1.7, "refractive_index_at_589_nm_by_polarisation": {"at 37° from c": 1.69, "at 4° from b": 1.71, "at 38° from a": 1.71}, "birefringence_at_long_wavelengths": 0.011, "birefringence_at_589_nm": 0.015, "abbe_number": 29, "onset_of_direct_absorption_at_1_per_μm_eV": 3.1, "onset_above_band_gap_eV": 0.09, "onset_of_direct_absorption_at_10_per_μm_eV": 4.6, "direct_absorption_at_589_nm_per_μm": 0, "efficiency_of_an_ideal_solar_cell_0.5_μm_thick_by_direct_absorption_percent": 1.2}, "structure": {"cell": {"a": 6.331, "b": 10.96, "c": 7.772, "beta": 90.28}, "sites": [["Cs", "2a", 0, 0, 0], ["Mg", "2b", 0, 0.333, 0.5], ["V", "2b", 0, 0.6673, 0.5], ["Cl", "4c", 0.1264, 0.505, 0.681], ["Cl", "4c", 0.1754, 0.8121, 0.6788], ["Cl", "4c", 0.1909, 0.1799, 0.6778]], "relaxed_in": "r²SCAN+U+rVV10 (U = 1 eV on V)", "starting_structure": "a calculated one from the Alexandria database"}, "ground_state": {"method": "r²SCAN+U+rVV10", "program": "dft", "energy_above_hull_meV_per_atom": 35, "magnetic_order": "ferromagnetic", "kind_of_order_is_decided_in_this_method": false}, "notes_on_the_results": {"notes": ["Every transition is moved up by 1.44 eV, which makes the least direct gap 3.02 eV, as in HSE06. That is also its band gap, to within 0.02 eV.", "The transition across r²SCAN+U+rVV10's least direct gap, at the zone-boundary point k = (0, 1, 0), is forbidden or nearly so: its Kane energy 2|p|²/m is under 0.01 eV. No transition at that point up to 3.0 eV higher has a mean Kane energy of 1 eV.", "Some polarisation reaches 1 per μm at 3.06 eV, but from 3.23 to 4.05 eV none does, and only at 4.16 eV do they all. The first polarisation lies at 6° from a and the last along b, 90° apart. In between, the strongest absorption falls back to 0.00 per μm, at 3.57 eV.", "Up to 10 eV, the mean ε₂, smoothed by 0.1 eV, has peaks of 0.70 at 4.7 eV, 2.3 at 7.2 eV and 1.6 at 8.2 eV.", "Sunlight (AM1.5G) offers 1.8 mA/cm² above the band gap of 3.01 eV, of which a film 500 nm thick on a mirror, with no reflection at its front, absorbs 0.5. With only the radiative loss of a perfect absorber with that gap, a film's efficiency would be 1.2%.", "A weaker band lies below the main absorption, and the onset at 1 per μm may be either's.", "The remaining notes are on the crystal's structure and ground state.", "The crystal's relaxation began in space group P312 with 9 atoms in the primitive cell, and didn't keep that symmetry.", "The magnetic order is undecided, since the lowest states are too close to rank with confidence.", "The gap depends on the order: in r²SCAN+U+rVV10 and on the same k-points, another state, with opposed spins and no net moment, has a gap that is 0.08 eV wider."]}, "run_times": {"this_property": ["HSE06 single point with band energies (9 atoms, 24 k-points, bands at 2 k-points, spin-polarised): 60 s on 16 vCPUs (Intel Xeon).", "r²SCAN+U+rVV10 single point with independent-particle optics (9 atoms, 144 k-points, 36-point k-mesh for the optics, 91 bands, k·p interpolation between the k-points, spin-polarised): 34 s on 16 vCPUs (Intel Xeon).", "r²SCAN+U+rVV10 single point with independent-particle optics (9 atoms, 144 k-points, 1 k-point for the optics, 23 empty bands, spin-polarised): 36 s on 16 vCPUs (AMD EPYC).", "Together these used 35 vCPU-minutes."]}}